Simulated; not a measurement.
{"formula": "La2RhIrIn4", "space_group": "Amm2", "property": "relaxed structure and formation energy", "method": {"name": "r²SCAN", "program": "dft", "known_error": "On alloys and other crystals with few anions or none in our tests, it missed measured formation enthalpies by 0.05 eV per atom and volumes by 1.5% on average. Its competing phases and elements may have used any of our builds. Put on one zero, their energies agreed within 0.13 meV per atom in nine of ten, but about one magnetic run in fifty ended in another state."}, "notes": ["A learned potential took the relaxation's first steps, and DFT finished it. No distortion of lower symmetry was looked for, except any that an order of spins or orbitals brings, so the crystal may be unstable against one.", "The values with spin–orbit coupling rest on a further run, with no atom moved. All the others leave it out.", "The hull is built from a list of measured and predicted phases of these elements, in the same method. Most of those were relaxed by a learned potential and then loosely by DFT, which in a few left the potential's cell as it was.", "In our tests the cohesive energies of 22 transition metals missed by 0.4 eV per atom on average, and a compound carries its elements' errors in proportion.", "The states at the Fermi level are averaged over about 0.1 eV.", "A label such as La1 counts that element's sites, in the structure's order.", "The formation energy is relative to double hcp La, fcc Rh, fcc Ir and tetragonal In.", "Our list of phases has no other structure of this formula, so none was compared."], "values": {"formation_energy_eV_per_atom": -0.735, "energy_above_hull_meV_per_atom": 2, "cohesive_energy_eV_per_atom": 4.49, "band_gap_eV": 0.0, "states_at_fermi_level_per_eV_per_atom": 0.43, "unenhanced_sommerfeld_coefficient_mJ_per_K2_per_mol_of_atoms": 1.01, "density_g_per_cm3": 9.2, "volume_Å3_per_atom": 23.29, "magnetic_order": "none", "formation_energy_with_spin_orbit_eV_per_atom": -0.731, "band_gap_with_spin_orbit_eV": 0.0, "states_at_fermi_level_with_spin_orbit_per_eV_per_atom": 0.43, "dimensions_of_bonding": 3, "is_polar": true, "nearest_neighbours_Å": {"La–Rh": 2.71, "La–Ir": 2.81, "Ir–In": 2.82, "Rh–In": 2.83}, "neighbours": {"La1": "3 Rh (1 at 2.71 and 2 at 3.29 Å) and 10 In (2 at 3.37, 4 at 3.43 and 4 at 3.51 Å)", "La2": "3 Ir (1 at 2.81 and 2 at 3.22 Å) and 10 In (2 at 3.33, 4 at 3.43 and 4 at 3.54 Å)", "Rh": "3 La (1 at 2.71 and 2 at 3.29 Å) and 6 In (4 at 2.83 and 2 at 2.84 Å)", "Ir": "3 La (1 at 2.81 and 2 at 3.22 Å) and 6 In (2 at 2.82 and 4 at 2.84 Å)", "In1": "1 Ir at 2.82 Å, 2 Rh at 2.83 Å, 4 In (2 at 3.15, 1 at 3.17 and 1 at 3.21 Å) and 5 La (1 at 3.37, 2 at 3.43 and 2 at 3.51 Å)", "In2": "1 Rh at 2.84 Å, 2 Ir at 2.84 Å, 4 In (2 at 3.15, 1 at 3.17 and 1 at 3.24 Å) and 5 La (1 at 3.33, 2 at 3.43 and 2 at 3.54 Å)"}, "lowest_mixture_of_other_formulas": [{"formula": "LaIrIn2", "space_group": "Cmcm", "share_of_atoms": 0.5, "formation_energy_eV_per_atom": -0.701, "structure_is_from": "the Materials Project"}, {"formula": "LaRhIn2", "space_group": "Cmcm", "share_of_atoms": 0.5, "formation_energy_eV_per_atom": -0.772, "structure_is_from": "the Materials Project"}], "energy_above_that_mixture_meV_per_atom": 2}, "structure": {"cell": {"a": 8.076, "b": 4.514, "c": 10.221}, "sites": [["La", "2a", 0, 0, 0], ["La", "2b", 0.5, 0, 0.1253], ["Rh", "2a", 0, 0, 0.2652], ["Ir", "2b", 0.5, 0, 0.8505], ["In", "4c", 0.199, 0, 0.7107], ["In", "4c", 0.2994, 0, 0.4104]], "relaxed_in": "r²SCAN", "before_relaxation": {"source": "a calculated one from the Open Quantum Materials Database", "space_group": "Amm2", "cell": {"a": 8.121, "b": 4.505, "c": 10.284}, "sites": [["La", "2a", 0, 0, 0], ["La", "2b", 0.5, 0, 0.129], ["Rh", "2a", 0, 0, 0.2707], ["Ir", "2b", 0.5, 0, 0.8503], ["In", "4c", 0.1988, 0, 0.7102], ["In", "4c", 0.2993, 0, 0.4142]]}}, "notes_on_the_results": {"notes": ["The relaxed crystal is itself among the listed phases, one from OQMD.", "No lower state came from starting with parallel spins."]}, "run_times": {"relaxation_and_ground_state": ["The learned potential PET-MAD, first guess at the structure, which DFT may not use (8 atoms): 15 s on 4 vCPUs (AMD EPYC).", "r²SCAN single point, 5 runs (8 atoms): from 14 s (240 k-points, light settings) to 33 s (240 k-points, spin-polarised, light settings) on 4 vCPUs (AMD EPYC), summing to 2.1 min.", "r²SCAN relaxation (8 atoms, 240 k-points, 8 steps): 22 s on 16 vCPUs (AMD EPYC).", "r²SCAN single point with band energies (8 atoms, 240 k-points, bands at 222 k-points): 18 s on 16 vCPUs (AMD EPYC).", "r²SCAN single point with density of states (8 atoms, 108 k-points, 864-point k-mesh for the density of states): 32 s on 4 vCPUs (AMD EPYC).", "r²SCAN+SOC single point with density of states (8 atoms, 108 k-points, 864-point k-mesh for the density of states): 50 s on 16 vCPUs (AMD EPYC).", "Together these used 36 vCPU-minutes."]}}